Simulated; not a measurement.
{"formula": "TmPdSn", "space_group": "P-62m", "property": "shifts of the vibrations at Γ with pressure", "method": {"name": "harmonic modes at Γ, from force constants by perturbation theory in r²SCAN, in cells with 2% less and more volume, with the shape and atoms relaxed", "program": "Our DFT code, with our own scripts for the modes and their slopes", "known_error": "In our only test on a metal, Sb, the slope was nearly twice the measured one, while in 14 insulators without moments, half of 62 measured slopes, all under 10 cm⁻¹ per GPa, were met within 0.4."}, "notes": ["A Grüneisen parameter is −d ln ν/d ln V, and a slope is that times the frequency over the bulk modulus, both at zero pressure and 0 K.", "In our tests, two codes' Grüneisen parameters differed by up to 0.15 for lines above 170 cm⁻¹, and mostly by up to 0.4 for those from 90 to 150, and none under 90 was compared. For a line near 90 cm⁻¹ that pressure softens fast, they were −5.9 and −4.4.", "In our tests on 20 non-magnetic metals in r²SCAN, 1.5 times the k-points along each axis changed the highest line's Grüneisen parameter by 3% or less in 18, and by 10 and 14% in the other two.", "The k-points can move a metal's low modes far: in our tests a denser mesh raised one by half in one metal, and made a large imaginary one real in another.", "Our tests of these vibrations against measurement had no crystal with a partly filled 4f shell in the core.", "The values leave out spin–orbit coupling.", "The remaining notes are on the crystal's structure and ground state.", "Tm is calculated as trivalent, with its 4f electrons held in the core, so their moment and levels are left out. Its PAW file is pslibrary's, regenerated with an added f projector that was set by agreement with VASP.", "The ground state's values with spin–orbit coupling are our DFT code's without it, plus the changes that VASP finds in r²SCAN, since our DFT code can't add it with our PAW files that hold 4f electrons in the core."], "caution": "Some of these results are doubtful; see the notes after them.", "values": {"highest_mode_slope_cm-1_per_GPa": 3.6, "highest_mode_gruneisen_parameter": 2.04, "least_gruneisen_parameter_of_modes_from_50_cm-1": 1.5, "modes": [{"frequency_cm-1": 84, "symmetry": "E″", "allowed_in": "Raman", "gruneisen_parameter": 2.5, "slope_cm-1_per_GPa": 2.0, "kinetic_energy_and_motion": "Tm 96%"}, {"frequency_cm-1": 84, "symmetry": "A1′", "allowed_in": "Raman", "gruneisen_parameter": 2.0, "slope_cm-1_per_GPa": 1.6, "kinetic_energy_and_motion": "Tm 88%"}, {"frequency_cm-1": 85, "symmetry": "A2′", "allowed_in": "neither Raman nor infrared", "gruneisen_parameter": 1.9, "slope_cm-1_per_GPa": 1.5, "kinetic_energy_and_motion": "Tm 64%, Sn 36%"}, {"frequency_cm-1": 86, "symmetry": "E′", "allowed_in": "Raman and infrared", "gruneisen_parameter": 1.9, "slope_cm-1_per_GPa": 1.5, "kinetic_energy_and_motion": "Tm 73%"}, {"frequency_cm-1": 93, "symmetry": "A2″", "allowed_in": "infrared", "gruneisen_parameter": 1.5, "slope_cm-1_per_GPa": 1.3, "kinetic_energy_and_motion": "Pd 74%, Sn 25%"}, {"frequency_cm-1": 94, "symmetry": "A1″", "allowed_in": "neither Raman nor infrared", "gruneisen_parameter": 2.4, "slope_cm-1_per_GPa": 2.1, "kinetic_energy_and_motion": "Pd 100%"}, {"frequency_cm-1": 96, "symmetry": "E′", "allowed_in": "Raman and infrared", "gruneisen_parameter": 1.5, "slope_cm-1_per_GPa": 1.3, "kinetic_energy_and_motion": "Pd 46%, Sn 41%"}, {"frequency_cm-1": 114, "symmetry": "A2″", "allowed_in": "infrared", "gruneisen_parameter": 2.7, "slope_cm-1_per_GPa": 2.9, "kinetic_energy_and_motion": "Tm 54%, Pd 37%"}, {"frequency_cm-1": 117, "symmetry": "E′", "allowed_in": "Raman and infrared", "gruneisen_parameter": 2.1, "slope_cm-1_per_GPa": 2.3, "kinetic_energy_and_motion": "Tm 50%, Pd 45%"}, {"frequency_cm-1": 126, "symmetry": "E″", "allowed_in": "Raman", "gruneisen_parameter": 1.8, "slope_cm-1_per_GPa": 2.1, "kinetic_energy_and_motion": "Sn 96%"}, {"frequency_cm-1": 132, "symmetry": "E′", "allowed_in": "Raman and infrared", "gruneisen_parameter": 2.5, "slope_cm-1_per_GPa": 3.0, "kinetic_energy_and_motion": "Pd 83%, Tm 15%"}, {"frequency_cm-1": 149, "symmetry": "A2′", "allowed_in": "neither Raman nor infrared", "gruneisen_parameter": 1.8, "slope_cm-1_per_GPa": 2.5, "kinetic_energy_and_motion": "Sn 64%, Tm 36%"}, {"frequency_cm-1": 157, "symmetry": "E′", "allowed_in": "Raman and infrared", "gruneisen_parameter": 2.1, "slope_cm-1_per_GPa": 3.0, "kinetic_energy_and_motion": "Sn 53%, Pd 43%"}, {"frequency_cm-1": 164, "symmetry": "A1′", "allowed_in": "Raman", "gruneisen_parameter": 2.0, "slope_cm-1_per_GPa": 3.0, "kinetic_energy_and_motion": "Sn 88%"}, {"frequency_cm-1": 169, "symmetry": "E′", "allowed_in": "Raman and infrared", "gruneisen_parameter": 2.3, "slope_cm-1_per_GPa": 3.7, "kinetic_energy_and_motion": "Sn 56%, Pd 43%"}, {"frequency_cm-1": 190, "symmetry": "A2″", "allowed_in": "infrared", "gruneisen_parameter": 2.04, "slope_cm-1_per_GPa": 3.6, "kinetic_energy_and_motion": "Pd 62%, Sn 36%"}], "bulk_modulus_GPa": 107, "percent_change_of_axes_for_1_percent_of_volume": {"a": 0.28, "c": 0.44}}, "structure": {"cell": {"a": 7.438, "c": 3.946}, "sites": [["Tm", "3f", 0.406, 0, 0], ["Pd", "1a", 0, 0, 0], ["Pd", "2d", "1/3", "2/3", 0.5], ["Sn", "3g", 0.7403, 0, 0.5]], "relaxed_in": "r²SCAN", "starting_structure": "a calculated one from the Materials Project"}, "ground_state": {"method": "r²SCAN", "program": "our DFT code", "energy_above_hull_meV_per_atom": 0, "magnetic_order_without_4f_moments": "none"}, "notes_on_the_results": {"notes": ["If it's really a metal, free electrons largely hide the infrared lines.", "A separate calculation of its harmonic spectrum, by frozen waves, found no imaginary mode at its own wavevectors.", "The remaining notes are on the crystal's structure and ground state.", "Learned potentials relaxed some other structures of this formula and put them higher, and DFT didn't calculate them, so one may still be lower."]}, "run_times": {"this_property": ["Our DFT code, r²SCAN relaxation in a fixed cell, 7 runs (9 atoms, 637 k-points): from 13 s (1 step) to 29 s (3 steps) on 16 vCPUs (Intel Xeon), summing to 2.8 min.", "Our DFT code, r²SCAN DFPT Γ-point phonons with their ground state, 3 runs (9 atoms, 637 k-points): 20 to 44 min each on 16 vCPUs (Intel Xeon), summing to 86 min.", "Together these used 24 vCPU-hours."]}}